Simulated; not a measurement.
{"formula": "Cu3O3F", "space_group": "P-1", "property": "electric field gradients and quadrupole couplings", "method": {"name": "r²SCAN", "program": "dft", "known_error": "In our tests on 74 crystals, none a known magnet or with a U, 83 quadrupole couplings lay typically 10% from the measured ones, but small ones can be far off, and in four salts with nearly degenerate d orbitals Fe's Mössbauer splittings were mostly 1.6 to 3 times too large."}, "notes": ["The gradients are for atoms at rest. Vzz is the tensor's principal value of largest size. A coupling is the size of eQVzz/h, for the isotope's tabulated quadrupole moment Q (Stone, IAEA, INDC(NDS)-0833, 2021). A site's number counts its element's sites in the structure's order.", "The gradients are those of the magnetic state, whose order, uneven filling of the orbitals or slight distortion can give a site a gradient or an asymmetry that the structure's symmetry forbids. Where it makes a site's atoms differ, the largest is given. An NQR line leaves out the hyperfine field of that order, which would split it.", "The remaining notes are on the crystal's structure and ground state.", "A non-collinear magnetic order, of which none was calculated, may be lower.", "r²SCAN can choose the wrong magnetic order, or give one to a crystal that really has none."], "caution": "The crystal's structure or ground state is in some doubt; see the notes after the results.", "values": {"sites": {"Cu1": {"Vzz_1e21_V_per_m2": -4.88, "asymmetry": 0.33, "Vzz_axis": "at 77° to its shortest bond (to O)", "isotope": "63Cu", "quadrupole_coupling_size_MHz": 26.0, "highest_NQR_line_MHz": 13.2}, "Cu2": {"Vzz_1e21_V_per_m2": -12.5, "asymmetry": 0.21, "Vzz_axis": "at 83° to its shortest bond (to O)", "isotope": "63Cu", "quadrupole_coupling_size_MHz": 66.6, "highest_NQR_line_MHz": 33.5}, "Cu3": {"Vzz_1e21_V_per_m2": -5.4, "asymmetry": 0.04, "Vzz_axis": "at 87° to its shortest bond (to O)", "isotope": "63Cu", "quadrupole_coupling_size_MHz": 28.7, "highest_NQR_line_MHz": 14.4}, "O1": {"Vzz_1e21_V_per_m2": -1.52, "asymmetry": 0.64, "isotope": "17O", "quadrupole_coupling_size_MHz": 0.939, "highest_NQR_line_MHz": 0.264}, "O2": {"Vzz_1e21_V_per_m2": -11.8, "asymmetry": 0.54, "isotope": "17O", "quadrupole_coupling_size_MHz": 7.33, "highest_NQR_line_MHz": 2.09}, "O3": {"Vzz_1e21_V_per_m2": -12.2, "asymmetry": 0.23, "isotope": "17O", "quadrupole_coupling_size_MHz": 7.57, "highest_NQR_line_MHz": 2.25}, "F": {"Vzz_1e21_V_per_m2": -9.33, "asymmetry": 0.65}}}, "structure": {"cell": {"a": 5.218, "b": 5.339, "c": 5.957, "alpha": 65.58, "beta": 76, "gamma": 87.61}, "sites": [["Cu", "2i", 0.0577, 0.2408, 0.0027], ["Cu", "2i", 0.1381, 0.7401, 0.4805], ["Cu", "2i", 0.4358, 0.3416, 0.2694], ["O", "2i", 0.1115, 0.5561, 0.2702], ["O", "2i", 0.2759, 0.068, 0.2206], ["O", "2i", 0.2347, 0.8299, 0.7179], ["F", "2i", 0.3808, 0.3499, 0.7297]], "relaxed_in": "r²SCAN", "starting_structure": "a calculated one from the Alexandria database"}, "ground_state": {"method": "r²SCAN", "program": "dft", "energy_above_hull_meV_per_atom": 108, "magnetic_order": "antiferromagnetic"}, "notes_on_the_results": {"notes": ["By Löwdin's projections, Cu1's d orbitals hold 9.28 electrons, and dxy + dx²−y² − (dxz + dyz)/2 − dz² is −0.49, with z along the axis of Vzz; Cu2's d orbitals hold 9.21 electrons, and dxy + dx²−y² − (dxz + dyz)/2 − dz² is −0.64, with z along the axis of Vzz; Cu3's d orbitals hold 9.29 electrons, and dxy + dx²−y² − (dxz + dyz)/2 − dz² is −0.52, with z along the axis of Vzz. These counts move charge from anions to cations, so they compare only between sites with like neighbours, and to about 0.03 electron. A positive imbalance makes Vzz more positive, but uneven p orbitals, which aren't counted, often outweigh it.", "The remaining notes are on the crystal's structure and ground state.", "Without a U, the gap in r²SCAN of a compound with moments on an open d shell can be several times too narrow."]}, "run_times": {"this_property": ["r²SCAN single point with electric field gradients (28 atoms, 384 k-points, spin-polarised): 4.3 min on 16 vCPUs (AMD EPYC).", "r²SCAN single point (28 atoms, 384 k-points, spin-polarised): 5.2 min on 16 vCPUs (AMD EPYC).", "Together these used 2.5 vCPU-hours."]}}